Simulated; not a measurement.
{"material": "amorphous SiO₂/largely crystalline HfO₂ with an oxide layer of Th, at 3.6×10¹⁴ cations/cm²", "family": "thinner and thicker dipole layers between amorphous silica and largely crystalline hafnia", "design": {"dopant": "Th", "codopant": null, "share": 50, "cations": 4}, "added_cations_1e14_per_cm2": {"Th": 3.63}, "method": "Learned potentials made this structure. NEP89 quenched the two films, and PET-MAD relaxed them, and then, with every mass set to 25 u, melted the middle of the stack at 5000 K, held it at 3200 K for 4.5 ps, cooled it to 1400 K in 9 ps and then to 100 K, and relaxed it. r²SCAN at 500 eV (PAW, Γ point, dipole correction) then relaxed it for up to 12 steps, towards 0.12 eV/Å. Atoms tagged 0 stayed where the potentials put them, and those tagged 2 moved as one body. The undoped stacks' and crystalline oxides' values were calculated beforehand in the DFT code, with the same PAW files. A threshold shift is the vacuum step of a blank, which is the same stack with a layer of HfO₂, less this stack's. The blank's layer has as many cations as this one. What HSE06 adds to the blank is taken from a blank with eight. No cell was tested for whether bonds still join the silica to the hafnia.", "check_against_measurements": "At this dose the method failed its check. With La, Al and Y, mean shifts from the blank were 0.165 V off, where predicting no shift gives 0.166, though the three came out in the measured order. From the stack with no layer, which wasn't the check's zero, they were 0.05 V off. The measured values were interpolated or scaled from other doses, and the other elements and quantities are unchecked at this one. No measured shift was compared for Th.", "limits": "There is no silicon channel, gate metal or fixed charge, and the layer was put at the interface by hand. The potentials have no explicit long-range electrostatics. PET-MAD's energies favour large dipoles more than r²SCAN's do, so it probably exaggerates differences between layers. The slab's free faces can set its gap. The melt's height is fixed by an assumed volume for each oxide, which the added thickness mostly repeats.", "note": "This is one small glass. Its step scatters from glass to glass by 0.6 to 1.2 V, depending on the layer, so only the mean of many is a prediction. A state's shares are as the DFT code divides it among the atoms, and another division would give other shares.", "zero_of_the_shifts": "The blank only adds HfO₂ to HfO₂, which should shift nothing, yet its vacuum step lies 0.21 ± 0.05 V from that of the stack with no layer, for an unknown cause. So the zero of these shifts is unsure by about that much, and those from the blank were mostly more negative than the measured ones.", "threshold_shift_of_all_cells_V": {"mean": -0.391, "standard_error": 0.071, "cells": 128, "mean_from_the_stack_with_no_layer": -0.178}, "r2SCAN": {"vacuum_step_hafnia_less_silica_eV": -1.183, "slab_gap_eV": 4.247, "highest_filled_state_shares": {"O": 0.95, "Si": 0.01, "Hf": 0.03, "Th": 0.01}, "lowest_empty_state_shares": {"O": 0.35, "Si": 0.01, "Hf": 0.08, "Th": 0.56}, "threshold_shift_V": 0.67, "largest_force_left_eV_per_angstrom": 0.897, "dopants": {"Th": {"effective_coordination_number": 5.44, "oxygen_bond_angstrom": 2.33, "share_of_its_oxygens_on_Si": 0.52, "share_of_its_oxygens_on_Hf": 0.67}}, "Si_O_Si_bridges": 41, "oxygens_on_one_Si": 14, "O_O_bonds": 0}, "structure_from_the_learned_potentials": {"cell_angstrom": [10.5, 10.5, 28.0], "elements": "O O O Si O O Si O O Si Si Si O O Si Si O Si O Si O Si Si Si O O Si O Si O O O Si Si O O Si O O Si O O Si O O O O O O O O O O Si O Si Si O O Si O O O O O O O O Si O O O O Hf Hf O O O O O O O O Hf Hf O O Hf O O O Hf O O O O Hf Hf O O O O Hf O Hf O O O Hf O Hf Hf O O O O O Hf Hf Hf O O O Hf Hf O O Hf O Hf O O O Hf O Hf O O O O Hf O Hf O O Th Th O O Th O O Th O O O", "tags": "011011110011110001000010000011011101011110111101000011001110011110001010212112212221211212111111112222111222212212111221122122111222221121122211111111111111", "positions_angstrom": [[9.99, 1.163, 5.318], [7.157, 0.122, 13.698], [8.358, 2.798, 12.634], [6.334, 0.602, 7.108], [10.151, 8.239, 9.307], [7.006, 6.006, 10.229], [5.746, 5.547, 11.267], [9.339, 7.65, 11.896], [8.33, 4.993, 7.81], [7.31, 4.896, 9.074], [1.208, 2.761, 8.639], [4.62, 9.019, 9.756], [8.509, 9.873, 10.621], [0.827, 3.265, 10.129], [10.016, 8.405, 7.698], [2.273, 7.023, 6.928], [2.165, 5.665, 6.03], [9.95, 7.224, 13.38], [5.89, 4.426, 8.394], [10.462, 2.546, 6.107], [2.137, 4.033, 8.099], [7.879, 7.685, 5.884], [1.87, 3.782, 14.164], [8.198, 4.75, 6.193], [9.816, 9.944, 7.197], [5.176, 10.099, 6.556], [4.969, 8.501, 6.778], [7.59, 0.715, 6.089], [7.375, 2.951, 11.313], [3.522, 7.975, 10.425], [8.616, 7.689, 7.322], [6.172, 4.009, 11.747], [2.099, 3.795, 11.038], [9.682, 8.752, 10.764], [2.608, 6.528, 8.453], [7.959, 3.634, 9.945], [9.007, 10.452, 5.872], [1.731, 3.487, 12.566], [4.572, 5.586, 10.133], [7.07, 10.47, 10.127], [2.361, 0.653, 11.228], [3.49, 7.952, 6.333], [5.878, 0.475, 14.641], [9.793, 8.538, 14.447], [6.884, 1.432, 10.831], [3.37, 2.829, 10.507], [8.546, 9.016, 5.121], [0.418, 9.523, 11.448], [6.987, 0.029, 8.473], [0.841, 7.789, 6.977], [8.214, 6.169, 5.35], [1.482, 3.083, 5.746], [5.981, 9.33, 10.593], [3.112, 1.268, 9.979], [6.249, 7.796, 6.04], [5.566, 3.624, 6.995], [3.221, 6.397, 9.933], [8.926, 6.058, 13.869], [2.16, 1.449, 8.688], [2.477, 4.132, 6.514], [10.492, 2.224, 7.69], [1.009, 6.867, 13.439], [4.121, 0.074, 9.505], [2.828, 9.149, 12.885], [3.01, 4.869, 14.416], [5.664, 2.043, 7.308], [4.088, 3.887, 6.367], [4.992, 8.235, 8.366], [1.734, 10.063, 12.185], [6.736, 4.058, 5.947], [2.235, 5.439, 10.859], [9.41, 3.754, 5.763], [3.409, 0.389, 20.866], [9.015, 0.267, 18.771], [1.996, 5.646, 21.35], [7.443, 3.947, 16.897], [2.488, 0.785, 16.911], [8.617, 2.147, 22.83], [8.619, 9.143, 22.831], [2.043, 5.582, 19.238], [0.881, 0.396, 21.065], [6.132, 3.898, 21.065], [0.56, 9.147, 22.877], [0.419, 8.571, 16.275], [9.913, 0.396, 22.457], [7.54, 9.141, 19.261], [4.619, 6.817, 15.632], [1.998, 9.146, 21.351], [1.942, 3.834, 17.288], [8.618, 5.648, 22.832], [0.182, 0.072, 15.943], [8.625, 4.035, 18.72], [7.624, 2.247, 19.134], [9.511, 2.087, 15.246], [7.155, 7.567, 17.275], [5.76, 9.74, 15.696], [3.104, 7.438, 18.732], [6.421, 2.133, 17.329], [8.661, 7.39, 20.873], [3.367, 9.144, 22.823], [8.661, 0.391, 20.874], [0.559, 2.147, 22.878], [2.587, 0.255, 14.878], [2.151, 9.206, 19.258], [0.698, 5.486, 17.565], [6.133, 0.398, 21.065], [3.408, 3.893, 20.867], [0.88, 3.896, 21.062], [4.661, 7.396, 22.452], [9.91, 5.659, 19.081], [7.249, 9.147, 21.358], [1.996, 2.147, 21.35], [7.729, 0.399, 17.255], [5.807, 2.146, 22.878], [7.384, 5.606, 19.096], [10.362, 1.613, 18.377], [9.929, 9.038, 18.177], [4.66, 0.395, 22.451], [9.913, 3.895, 22.456], [0.658, 2.186, 16.622], [2.612, 2.112, 19.274], [0.882, 7.395, 21.064], [6.134, 7.398, 21.067], [3.327, 3.938, 18.727], [4.661, 3.896, 22.451], [5.808, 5.646, 22.879], [4.461, 8.801, 18.223], [6.25, 9.394, 17.539], [6.297, 1.893, 15.375], [7.248, 2.147, 21.357], [3.366, 2.144, 22.821], [3.368, 5.647, 22.822], [0.561, 5.645, 22.877], [9.913, 7.395, 22.456], [5.236, 0.723, 18.194], [8.713, 7.364, 18.606], [3.41, 7.392, 20.866], [4.93, 3.479, 17.648], [1.783, 7.198, 17.237], [8.658, 3.894, 20.874], [7.248, 5.647, 21.359], [5.807, 9.148, 22.878], [3.315, 0.294, 18.652], [0.449, 4.303, 14.789], [2.019, 2.335, 14.946], [9.302, 0.318, 13.949], [5.836, 5.713, 16.936], [2.224, 8.856, 15.406], [4.415, 5.863, 18.575], [8.761, 4.07, 14.631], [9.778, 6.839, 16.816], [1.084, 0.413, 13.433], [3.33, 7.028, 13.821], [9.918, 3.897, 17.148], [5.204, 6.397, 12.511], [4.362, 0.643, 14.113]]}, "structure_after_r2SCAN": {"cell_angstrom": [10.5, 10.5, 28.0], "elements": "O O O Si O O Si O O Si Si Si O O Si Si O Si O Si O Si Si Si O O Si O Si O O O Si Si O O Si O O Si O O Si O O O O O O O O O O Si O Si Si O O Si O O O O O O O O Si O O O O Hf Hf O O O O O O O O Hf Hf O O Hf O O O Hf O O O O Hf Hf O O O O Hf O Hf O O O Hf O Hf Hf O O O O O Hf Hf Hf O O O Hf Hf O O Hf O Hf O O O Hf O Hf O O O O Hf O Hf O O Th Th O O Th O O Th O O O", "tags": "011011110011110001000010000011011101011110111101000011001110011110001010212112212221211212111111112222111222212212111221122122111222221121122211111111111111", "positions_angstrom": [[9.99, 1.163, 5.318], [6.972, -0.298, 13.255], [8.334, 2.542, 12.438], [6.334, 0.602, 7.108], [10.213, 8.311, 9.292], [6.992, 5.974, 10.256], [5.74, 5.505, 11.307], [9.236, 7.44, 11.62], [8.33, 4.993, 7.81], [7.31, 4.896, 9.074], [1.232, 2.744, 8.613], [4.58, 8.951, 9.776], [8.438, 9.857, 10.6], [0.845, 3.179, 10.126], [10.016, 8.405, 7.698], [2.273, 7.023, 6.928], [2.165, 5.665, 6.03], [9.893, 7.025, 13.082], [5.89, 4.426, 8.394], [10.462, 2.546, 6.107], [2.137, 4.033, 8.099], [7.879, 7.685, 5.884], [2.044, 3.76, 14.204], [8.198, 4.75, 6.193], [9.816, 9.944, 7.197], [5.176, 10.099, 6.556], [4.969, 8.501, 6.778], [7.59, 0.715, 6.089], [7.3, 2.864, 11.214], [3.518, 7.885, 10.438], [8.616, 7.689, 7.322], [6.178, 3.957, 11.751], [2.109, 3.733, 11.034], [9.569, 8.7, 10.7], [2.608, 6.528, 8.453], [7.926, 3.59, 9.896], [9.007, 10.452, 5.872], [1.809, 3.592, 12.593], [4.567, 5.518, 10.171], [6.983, 10.429, 10.108], [1.948, 0.505, 10.908], [3.49, 7.952, 6.333], [5.694, 0.424, 13.938], [9.665, 8.314, 14.138], [6.713, 1.396, 10.739], [3.333, 2.678, 10.585], [8.546, 9.016, 5.121], [0.144, 9.438, 11.66], [6.987, 0.029, 8.473], [0.841, 7.789, 6.977], [8.214, 6.169, 5.35], [1.482, 3.083, 5.746], [5.952, 9.255, 10.583], [3.02, 1.182, 9.943], [6.249, 7.796, 6.04], [5.566, 3.624, 6.995], [3.219, 6.325, 9.922], [8.938, 5.795, 13.49], [2.25, 1.482, 8.559], [2.477, 4.132, 6.514], [10.492, 2.224, 7.69], [0.985, 6.787, 13.144], [4.056, -0.008, 9.577], [2.821, 9.209, 12.676], [3.254, 4.807, 14.56], [5.664, 2.043, 7.308], [4.088, 3.887, 6.367], [4.992, 8.235, 8.366], [1.58, 10.033, 12.094], [6.736, 4.058, 5.947], [2.209, 5.36, 10.774], [9.41, 3.754, 5.763], [3.096, -0.033, 20.209], [8.662, -0.192, 18.017], [1.683, 5.223, 20.694], [7.23, 3.594, 16.319], [2.135, 0.412, 16.459], [8.304, 1.725, 22.173], [8.306, 8.721, 22.174], [1.841, 5.249, 18.588], [0.568, -0.026, 20.408], [5.819, 3.475, 20.409], [0.246, 8.724, 22.22], [0.251, 8.322, 15.953], [9.6, -0.027, 21.801], [7.16, 8.752, 18.544], [4.474, 7.189, 15.735], [1.684, 8.723, 20.694], [1.649, 3.391, 16.914], [8.305, 5.225, 22.176], [-0.485, -0.239, 15.928], [8.427, 3.566, 18.105], [7.222, 1.828, 18.479], [9.825, 1.903, 14.649], [6.942, 7.124, 16.569], [4.983, 9.865, 15.049], [2.977, 7.034, 18.041], [6.146, 1.705, 16.724], [8.347, 6.968, 20.216], [3.054, 8.721, 22.167], [8.348, -0.031, 20.218], [0.245, 1.724, 22.222], [2.839, 0.216, 14.468], [1.878, 8.737, 18.562], [0.507, 5.12, 16.883], [5.82, -0.024, 20.408], [3.094, 3.471, 20.21], [0.566, 3.473, 20.406], [4.347, 6.973, 21.795], [9.651, 5.232, 18.422], [6.936, 8.724, 20.701], [1.682, 1.724, 20.693], [7.333, -0.135, 16.5], [5.493, 1.724, 22.222], [7.108, 5.177, 18.459], [9.807, 1.501, 18.012], [9.692, 8.579, 17.853], [4.347, -0.028, 21.794], [9.6, 3.473, 21.8], [0.498, 1.715, 16.338], [2.333, 1.7, 18.674], [0.569, 6.973, 20.408], [5.82, 6.975, 20.41], [3.123, 3.543, 18.16], [4.347, 3.473, 21.795], [5.494, 5.223, 22.223], [4.292, 8.533, 17.91], [5.81, 8.847, 16.73], [6.347, 1.706, 14.722], [6.934, 1.725, 20.7], [3.052, 1.722, 22.164], [3.054, 5.225, 22.165], [0.247, 5.222, 22.22], [9.599, 6.973, 21.8], [4.931, 0.35, 17.524], [8.418, 6.92, 18.001], [3.096, 6.969, 20.209], [4.665, 3.077, 16.962], [1.684, 6.772, 16.498], [8.344, 3.472, 20.218], [6.935, 5.224, 20.702], [5.494, 8.726, 22.222], [3.102, -0.14, 18.129], [0.645, 4.44, 14.765], [2.186, 2.222, 14.754], [9.118, 0.059, 13.665], [5.568, 5.249, 16.303], [2.028, 8.821, 15.05], [4.252, 5.413, 17.999], [8.836, 3.835, 14.34], [9.615, 6.57, 16.268], [1.063, 0.354, 13.399], [3.167, 7.087, 13.834], [9.682, 3.536, 16.534], [5.187, 6.316, 12.58], [4.329, 0.898, 13.238]]}, "run_times": ["melt and quench of 2 cells with the learned potential PET-MAD, 64 runs (156 atoms): 2,173 to 4,870 s each on 4 vCPUs (AMD EPYC, Intel Xeon).", "r²SCAN relaxation, 128 runs (156 atoms): 116 to 802 s each on 16 vCPUs (AMD EPYC, Intel Xeon).", "HSE06 single point, 4 runs (156 atoms): 356 to 681 s each on 16 vCPUs (AMD EPYC, Intel Xeon)."]}